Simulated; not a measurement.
{"film": "amorphous In–Ga–Zn oxide (In:Ga:Zn = 1:1:2)", "defect": "two H in an oxygen vacancy", "method": "Plane-wave PAW DFT in VASP 6.6.1, with the potentials In_d, Ga_d_GW, Zn, O and H, at 450 eV, in a periodic amorphous cell of about 72 metal atoms, made self-consistent at the one k-point (¼, ¼, ¼). Each run begins with a rough one in PBEsol, which in a charged cell gives a BRMIX warning, as it starts from neutral atoms. Every run is a single point at a structure that r²SCAN relaxed in our DFT code, in a cell that a learned potential had quenched. A defect's structure is a minimum from a search about one site. It needn't be the lowest there, nor its charge the stable one. The cell has one defect for about 100 O, and a uniform background cancels any charge. Its O are matched to the perfect film's by the least movement, which also names any vacant site, and a distance from the defect is from the nearest of that site and its H. r²SCAN and LAK are meta-GGAs, and HSE06 is a screened hybrid. A shift is a core electron's binding energy, as XPS sees it, less its element's mean in the perfect cell. An initial-state shift has no hole, and is that of the depth of r²SCAN's 1s level, for the metals too. A shift with the hole comes from the cost in total energy of taking an electron from one atom's O 1s, In 3d, Ga 2p or Zn 2p shell and out of the cell, while the valence electrons relax, without spin, and the atoms and the other core electrons are held. That cost less the 1s level's depth is set against its mean over eight O, or two atoms of that metal, drawn at random from the perfect cell, and the difference is added to the initial-state shift. A defect's cell is aligned with the perfect one on the levels of the half of the atoms that lie furthest from the defect. The atoms described are any hydroxyl's O, the nearest metal to any H on metal and, where electrons are trapped, the nearby metal or pair of metals whose spheres gain most s electrons in r²SCAN. Beside an H, those must also match the metals that hold the electrons in our DFT code. If that leaves no O or no metal, the most changed one is added, which is that within 4 Å whose 1s level the defect moves most, up or down. In, Ga and Zn count as bonded to O within 2.65, 2.35 and 2.5 Å, and to H within 2.45, 2.2 and 2.25, and H to O within 1.3.", "film's_making": "The film is modelled by 8 cubic, periodic and stoichiometric cells of 162 atoms, with no surface and no hydrogen of their own. A learned potential cooled each from a melt, at 30 K/ps from 1,900 to 700 K, at no pressure. Most compositions were cooled more slowly, but those like this one then tend to crystallise. r²SCAN relaxed the cells to zero pressure, though a cube keeps a shear stress of about 1 GPa, and aged them: it put a vacancy (neutral, and +2) or a proton at each O, or a hydride beside each metal atom, relaxed, undid that and relaxed again, and kept any form that was over 0.04 eV lower with no O–O or metal–metal bond. A wider search can still find lower ones. A sputtered or ALD film isn't made so, and its structure may differ.", "known_errors": "An initial-state shift can have the wrong sign beside a defect: in our first 450 or so defects, r²SCAN's hole added 0.4 to 1.0 eV at a hydroxyl, and took 0.3 to 1.0 eV from a metal with trapped electrons, 0.2 ± 0.1 from a hydride's metal and 0.1 ± 0.2 from an O beside a vacancy. Beside a charged defect that was alone, with no free carriers, the shifts would be roughly 0.2 eV higher for each positive charge and lower for each negative one, which can be 100% of them, and that isn't added. The few drawn atoms leave the zero of the shifts with a hole unsure by about 0.04 eV, or 8% of a shift of 0.5 eV. In five defects' cells, a cutoff of 600 eV or four k-points moved r²SCAN's shifts by at most 0.01 eV, or 2% of their mean size. Between gases, such shifts were within about 5% of those of PySCF with all electrons, though each metal had only two or three gases. No larger cell was tried, and no second code has repeated a film.", "lab_check": "Against hydroxyls' measured O 1s shifts in eight crystalline hydroxides and oxyhydroxides, r²SCAN's were 14% (0.16 eV) off on average, mostly too small, which passes our bar of 25%. LAK's and HSE06's were 12% off. In amorphous InGaZnO₄, ZnGa₂O₄ and ZnAl₂O₄, seven separations of O 1s from a metal's line, less the same in that metal's own oxide, were 92% (0.23 eV) off in r²SCAN, which misses that bar, though the sources themselves scatter by 0.1 to 0.3 eV. The shifts of metal–metal bonds in GaSe and InSe had the right sign and were 33% too small, but are too few for a test. No shift at a vacancy or a hydride was checked.", "series": "XPS shifts: pairs of H in oxygen vacancies in amorphous In–Ga–Zn oxide (In:Ga:Zn = 1:1:2)", "cell": {"name": "cell 6, site 116", "atoms_with_no_defect": "In18 Ga18 Zn36 O90", "side_Å": 12.8, "film's_density_g/cm³": 5.67}, "charge": "0", "hydrogen_is": "two H on metals", "metals_about_the_vacant_site_in_the_perfect_film": "InZn3", "atoms_within_4_Å_of_the_defect_or_described_below,_by_their_numbers_in_this_cell,_xyz_in_Å": "the vacant site: -1.01 0.08 0.59; H 161: 0.00 0.00 0.00; H 162: -1.60 -1.31 1.46; Zn 65: -0.20 1.57 -0.61; Zn 38: 0.24 -0.93 1.41; In 6: -2.44 -1.28 -0.05; O 118: -2.94 0.61 -0.76; O 154: 0.32 -2.70 2.02; O 86: -0.91 0.17 3.34; O 82: -1.27 2.55 1.14; Zn 62: -2.11 1.38 2.50; O 138: -2.67 -2.92 3.27; O 115: 1.69 0.19 2.06; O 127: -0.35 0.70 -2.58; O 142: -4.30 -1.26 1.41; O 135: 1.72 2.20 -0.62; In 13: -1.15 -4.07 2.41; O 153: -1.30 -2.17 -1.57; Ga 30: -3.98 -3.04 1.94; Zn 55: 2.70 1.06 0.75; Zn 47: -0.09 -1.15 -2.79; In 4: -1.88 -1.42 4.52; O 131: -2.76 -4.16 0.97; Zn 67: -4.01 1.84 0.37; Ga 24: 0.89 0.79 3.58; O 133: -1.34 3.01 -1.61; O 107: -4.14 -2.24 -1.11; In 15: -2.35 1.26 -2.69; O 91: -3.99 1.57 2.28; O 113: 1.46 -2.31 -2.69; O 140: -3.96 -0.71 4.44", "atoms": [{"line": "O 1s of atom 82", "is": "the most changed O within 4 Å", "neighbours_(and_how_many_O_each_metal_has)": "Zn at 1.89 Å (4 O), Zn at 1.98 Å (3 O), Zn at 2.05 Å (4 O), Zn at 2.27 Å (4 O)", "from_the_defect_Å": 2.54, "in_the_perfect_film": "Zn at 1.86 Å (4 O), Zn at 1.99 Å (4 O), Zn at 2.01 Å (4 O), Zn at 2.18 Å (5 O)", "moved_from_there_Å": 0.16, "initial-state_shift_in_r²SCAN_eV": 0.3, "of_which_the_change_from_the_perfect_film_eV": 0.31, "shift_with_the_hole_eV": {"r²SCAN": 0.15, "LAK": 0.16, "HSE06": 0.14}}, {"line": "Zn 2p of atom 65", "is": "the nearest metal to an H on metal", "neighbours": "O at 2.02, 2.10, 2.15 and 2.27 Å; H at 1.69 Å; nearest metal In at 3.01 Å", "from_the_defect_Å": 1.69, "in_the_perfect_film": "O at 2.01, 2.04, 2.14, 2.14 and 2.18 Å; nearest metal Zn at 3.06 Å", "moved_from_there_Å": 0.14, "initial-state_shift_in_r²SCAN_eV": 0.45, "of_which_the_change_from_the_perfect_film_eV": 0.38, "shift_with_the_hole_eV": {"r²SCAN": 0.29, "LAK": 0.35, "HSE06": 0.3}}, {"line": "In 3d of atom 6", "is": "the nearest metal to an H on metal", "neighbours": "O at 2.08, 2.09, 2.23 and 2.37 Å; H at 1.73 Å; nearest metal Zn at 2.87 Å", "from_the_defect_Å": 1.73, "in_the_perfect_film": "O at 2.07, 2.08, 2.12, 2.12 and 2.26 Å; nearest metal Zn at 2.91 Å", "moved_from_there_Å": 0.13, "initial-state_shift_in_r²SCAN_eV": 0.32, "of_which_the_change_from_the_perfect_film_eV": 0.32, "shift_with_the_hole_eV": {"r²SCAN": 0.14, "LAK": 0.13, "HSE06": 0.14}}], "other_atoms_within_4_Å": {"columns": "the atom (and its neighbours), its distance from the defect in Å, its initial-state shift in r²SCAN, and the change in that from the perfect film, in eV", "rows": ["Zn 38 (3 O and 2 H, was 4 O) 1.71 0.48 0.71", "O 118 (In2Zn, was In2Zn2) 2.41 -0.12 0.06", "O 154 (InZn2) 2.44 -0.72 -0.08", "O 86 (InGaZn2) 2.50 0.33 0.19", "Zn 62 (3 O, was 4 O) 2.57 0.80 0.70", "O 138 (In2Ga) 2.64 -0.18 0.08", "O 115 (GaZn2) 2.67 -0.43 -0.08", "O 127 (InZn3) 2.69 -0.05 -0.11", "O 142 (In2GaZn, was In2Ga) 2.70 0.07 0.14", "O 135 (In2Zn2) 2.86 0.43 -0.08", "In 13 (5 O) 2.95 -0.39 0.14", "O 153 (In2Zn2) 2.98 0.01 0.17", "Ga 30 (4 O) 2.98 0.52 0.23", "Zn 55 (4 O) 3.00 -0.02 0.04", "Zn 47 (4 O) 3.02 -0.24 -0.04", "In 4 (6 O) 3.08 0.09 0.09", "O 131 (InGa2) 3.11 0.01 0.07", "Zn 67 (4 O) 3.49 0.26 0.03", "Ga 24 (4 O) 3.61 -0.26 -0.06", "O 133 (InGaZn2) 3.67 0.28 0.11", "O 107 (InGaZn2) 3.73 0.26 0.17", "In 15 (6 O) 3.74 0.11 0.08", "O 91 (InZn3) 3.74 0.16 0.14", "O 113 (InZn3, was In2Zn2) 3.83 -0.16 0.16", "O 140 (In2Zn2) 3.85 -0.20 -0.02"]}, "initial-state_shifts_in_r²SCAN_of_the_cell's_89_O": {"mean_change_from_the_perfect_film_of_the_16_within_4_Å_eV": 0.08, "greatest_eV": {"here": 1.34, "at_the_same_sites_in_the_perfect_film": 1.36}, "number_over_+0.8_eV": {"here": 2, "at_the_same_sites_in_the_perfect_film": 3}}, "mean_seconds_for_one_hole_on_16_vCPUs,_with_the_last_two_starting_from_r²SCAN's_orbitals": {"the start in PBEsol": 238, "r²SCAN": 380, "LAK": 437, "HSE06": 2501}, "run_times": ["r²SCAN ground state, with core levels and field gradients, in VASP, 2 runs (162 to 163 atoms): 575 to 588 s each on 16 vCPUs (AMD EPYC).", "single points with a core hole in r²SCAN, then LAK, then HSE06, in VASP, 3 runs (163 atoms): 3,352 to 3,822 s each on 16 vCPUs (AMD EPYC, Intel Xeon).", "LAK ground state, with core levels and field gradients, in VASP (163 atoms): 821 s on 16 vCPUs (AMD EPYC).", "HSE06 ground state, with core levels and field gradients, in VASP (163 atoms): 2,623 s on 16 vCPUs (Intel Xeon)."]}